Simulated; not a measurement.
{"reaction": "LaCl3(C2H4) → LaCl3 + C2H4", "what": "Loss of C2H4 from trichloro(ethylene)lanthanum as a neutral molecule, in the gas", "ligands": {"C2H4": "ethylene"}, "about": "Each species is calculated as one uncharged molecule in vacuum, in its lowest form found, whatever its form in a real solid, liquid or vapour. Molecules are chosen to fill series, and some have never been made.", "series": ["Loss of C2H4 from MCl3(C2H4) as a neutral molecule, in the gas", "Loss of L from LaCl3L as a neutral molecule, in the gas"], "method": {"program": "The DFT code, in Gaussian basis sets, with all electrons and scalar relativity (X2C).", "structures": "Shapes, conformers and spins were searched with the learned potential OrbMol-v2. The lowest few of each spin were then relaxed in PBE0-D3(BJ), which also gave the harmonic vibrations. That used x2c-TZVPPall on C and H, and the energies' basis on other atoms.", "energies": "Single points on those structures, each with a search for lower electronic states, in x2c-TZVPPall (quadruple zeta from K on) with added diffuse functions, and with no counterpoise correction. Open shells are unrestricted, and so is a singlet where that lowers it. Each species has the spin that is lowest in ωB97M-V, which is the main method. ωB97M(2) is a double hybrid.", "CCSD(T)": "On restricted Hartree–Fock orbitals, in x2c-TZVPPall, plus MP2's change on going to x2c-QZVPPall with added diffuse functions. Hf to Hg instead have cc-pwCVTZ-PP and cc-pwCVQZ-PP, with core potentials. The valence is correlated, with any shells just under it, and the rest is frozen. It isn't extrapolated to a complete basis.", "thermal_terms": "An ideal gas at 1 bar, of rigid rotors with PBE0-D3(BJ)'s unscaled harmonic vibrations. The entropy of modes under about 100 cm⁻¹ is damped by Grimme's formula. Only one conformer counts, so entropies and free energies of floppy molecules are rough. All the methods share these terms, and the spin–orbit shift.", "charges_and_bond_orders": "Intrinsic charges and spin populations come from the DFT code's own form of intrinsic atomic orbitals, and bond orders are Wiberg–Mayer indices in similar orbitals.", "spin_orbit_coupling": "Its shift is that of self-consistent two-component PBE0, in a triple-zeta basis with spin–orbit core potentials on heavy atoms. A light degenerate radical has its first-order lowering instead, and a free F, Cl or Br atom has its hydride's shift plus that lowering (an atom's from the DFT code's built-in PBE atom)."}, "check_against_measurements": "This reaction counts as unchecked, as the check had too few cases like it. On 25 measured binding enthalpies of neutral ligands (mostly CO on transition metals, and amines and ethers on group 13), ωB97M-V is off by a mean of 13 kJ/mol (12%), and misses the marks that were set beforehand.", "check_of_the_search": "Of 139 random reactions that were searched again, with 2.5 times the effort and other random starts, 0 of 263 species and 2 of 32 saddles came out over 4 kJ/mol lower. The largest fall in a barrier was 41 kJ/mol (13%). The reaction enthalpies moved by a mean of 0.1 kJ/mol (0.04%). That leaves out 1 whose repeat hadn't ended.", "products_less_reactants": {"enthalpy_at_298_K_kJ_per_mol": {"ωB97M-V": 61.8, "PBE0-D3(BJ)": 60.3, "r²SCAN-D4": 58.5, "ωB97M(2)": 63.5, "CCSD(T)": 63.5}, "agreement": "The 5 values agree on its sign. They span 5 kJ/mol, or 8% of ωB97M-V's.", "its_parts_kJ_per_mol": {"ωB97M-V electronic energy": 67.4, "spin–orbit shift": 0.0, "PBE0-D3(BJ) zero-point energy": -3.7, "heating to 298 K": -1.8}, "PBE0-D3(BJ)_entropy_at_298_K_J_per_mol_K": 112, "ωB97M-V_Gibbs_energy_at_1_bar_kJ_per_mol": {"298 K": 28, "500 K": 3, "700 K": -22}, "D3(BJ)_dispersion's_part_of_PBE0's_value_kJ_per_mol": 11.5}, "the_broken_bond_in_PBE0-D3(BJ)": {"ligand": "C2H4", "binds": "by 2 of its 2 possible donor atoms", "distances_Å": {"La–C": [3.063, 3.067]}, "sum_of_those_bonds'_orders": 0.27, "ligand's_intrinsic_charge_e": 0.13, "ligand's_Bader_charge_e": 0.06, "electronic_energy_to_part_the_unrelaxed_fragments_kJ_per_mol": 67, "their_relaxation_afterwards_kJ_per_mol": {"the rest": 0, "the ligand": 0}}, "ceilings_on_the_rate": {"method": "A rough ceiling, as no path was searched: the equilibrium constant, times the rate at which the two products would rejoin if every collision of hard spheres 5 Å across did so, and at most kT/h. A barrier to rejoining, a change of spin or the need to line up makes the real rate lower, perhaps by powers of ten. It's the forward rate alone, in the high-pressure limit, so a small molecule at a reactor's pressure can be far slower, and a surface far faster. The rates aren't checked against measurements, and an error of 10 kJ/mol changes one 8-fold at 300 °C. The methods share their entropies, whose error can be tenfold too, and isn't in the spread.", "200 °C": {"log10_of_the_rate_per_s": {"ωB97M-V": 9.2, "PBE0-D3(BJ)": 9.3, "r²SCAN-D4": 9.5, "ωB97M(2)": 9.0, "CCSD(T)": 9.0}, "spread_across_methods_in_powers_of_ten": 0.6, "in_ωB97M-V": {"set_by": "the products' parting", "ΔH_kJ_per_mol": 59, "log10_of_the_prefactor_of_exp(−ΔH/RT)_per_s": 15.7}}, "300 °C": {"log10_of_the_rate_per_s": {"ωB97M-V": 10.4, "PBE0-D3(BJ)": 10.5, "r²SCAN-D4": 10.7, "ωB97M(2)": 10.2, "CCSD(T)": 10.2}, "spread_across_methods_in_powers_of_ten": 0.5, "in_ωB97M-V": {"set_by": "the products' parting", "ΔH_kJ_per_mol": 58, "log10_of_the_prefactor_of_exp(−ΔH/RT)_per_s": 15.6}}, "400 °C": {"log10_of_the_rate_per_s": {"ωB97M-V": 11.2, "PBE0-D3(BJ)": 11.4, "r²SCAN-D4": 11.5, "ωB97M(2)": 11.1, "CCSD(T)": 11.1}, "spread_across_methods_in_powers_of_ten": 0.4, "in_ωB97M-V": {"set_by": "the products' parting", "ΔH_kJ_per_mol": 56, "log10_of_the_prefactor_of_exp(−ΔH/RT)_per_s": 15.6}}}, "species": [{"species": "LaCl3(C2H4)", "name": "trichloro(ethylene)lanthanum", "formula": "C2H4Cl3La", "spin": "singlet", "starts_relaxed": {"by the learned potential": 40, "by DFT, until clearly higher": 1}, "in_PBE0-D3(BJ)": {"bonds_to_the_centre": [{"ligand": "Cl", "count": 3, "distances_Å": {"La–Cl": 2.591}, "bond_order": 0.97, "relaxed_force_constant_N_per_m": 153, "ligand's_intrinsic_charge_e": -0.42}, {"ligand": "C2H4", "count": 1, "binds": "by 2 of its 2 possible donor atoms", "distances_Å": {"La–C": [3.063, 3.067]}, "sum_of_those_bonds'_orders": 0.27, "ligand's_intrinsic_charge_e": 0.13}], "angles_degrees": {"C2H4–La–Cl": [90, 93, 94], "Cl–La–Cl": [119, 120, 121]}, "centre's_charge_e": {"intrinsic": 1.14, "Bader": 2.08}, "dipole_moment_D": 2.57, "highest_filled_level_eV": -8.64, "orbital_gap_eV": 6.17, "zero_point_energy_kJ_per_mol": 144.6, "entropy_at_298_K_J_per_mol_K": 465, "strongest_harmonic_infrared_bands_[cm⁻¹,km/mol]": [[153, 7], [317, 261], [1037, 130], [1468, 15], [1675, 4]], "atoms_Å": "La 0.000 0.000 0.000; Cl 2.368 0.328 0.999; Cl -1.216 2.010 -1.092; Cl -1.030 -2.368 -0.200; C -0.925 1.027 2.733; C -1.836 0.095 2.455; H -1.035 2.046 2.374; H -0.057 0.813 3.346; H -1.752 -0.920 2.830; H -2.717 0.324 1.863"}}, {"species": "LaCl3", "name": "lanthanum trichloride", "formula": "Cl3La", "spin": "singlet", "starts_relaxed": {"by the learned potential": 16, "by DFT, until clearly higher": 3}, "in_PBE0-D3(BJ)": {"bonds_to_the_centre": [{"ligand": "Cl", "count": 3, "distances_Å": {"La–Cl": 2.573}, "bond_order": 1.01, "relaxed_force_constant_N_per_m": 160, "ligand's_intrinsic_charge_e": -0.4}], "angles_degrees": {"Cl–La–Cl": [119]}, "centre's_charge_e": {"intrinsic": 1.2, "Bader": 2.11}, "dipole_moment_D": 1.69, "highest_filled_level_eV": -8.9, "orbital_gap_eV": 6.33, "zero_point_energy_kJ_per_mol": 6.7, "entropy_at_298_K_J_per_mol_K": 358, "strongest_harmonic_infrared_bands_[cm⁻¹,km/mol]": [[311, 1], [326, 297]], "atoms_Å": "La 0.000 0.000 0.000; Cl 1.425 -1.490 -1.539; Cl 0.240 2.557 -0.159; Cl -1.061 -1.029 2.106"}}, {"species": "C2H4", "name": "ethylene", "formula": "C2H4", "smiles": "C=C", "spin": "singlet"}], "run_times": ["search over shapes, conformers and spins, with the learned potential OrbMol-v2, 3 runs (4 to 10 atoms): 14 to 77 s each on 4 vCPUs (AMD EPYC).", "PBE0-D3(BJ) relaxations and vibrations, in the DFT code (10 atoms): 170 s on 8 vCPUs (AMD EPYC).", "single points in four functionals, with PBE0's charges and bond orders, in the DFT code (10 atoms): 86 s on 8 vCPUs (AMD EPYC).", "PBE0-D3(BJ) relaxations and vibrations, in the DFT code, 2 runs (4 to 6 atoms): 10 to 248 s each on 4 vCPUs (AMD EPYC).", "single points in four functionals, with PBE0's charges and bond orders, in the DFT code, 2 runs (4 to 6 atoms): 17 to 87 s each on 4 vCPUs (AMD EPYC, Intel Xeon).", "PBE0 single points without and with spin–orbit coupling, in the DFT code, 3 runs (4 to 10 atoms): 3 to 13 s each on 4 vCPUs (AMD EPYC).", "CCSD(T) in a triple-zeta basis, and MP2 in a quadruple-zeta one, in the DFT code (10 atoms): 121 s on 16 vCPUs (AMD EPYC).", "CCSD(T) in a triple-zeta basis, and MP2 in a quadruple-zeta one, in the DFT code (4 atoms): 38 s on 8 vCPUs (AMD EPYC).", "CCSD(T) in a triple-zeta basis, and MP2 in a quadruple-zeta one, in the DFT code (6 atoms): 5 s on 4 vCPUs (AMD EPYC).", "PBE0-D3(BJ) single points of the two unrelaxed fragments, in the DFT code (4 atoms): 11 s on 4 vCPUs (AMD EPYC)."]}